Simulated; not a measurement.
{"formula": "SrAs2S4", "space_group": "Cc", "property": "electric field gradients and quadrupole couplings", "method": {"name": "r²SCAN+rVV10", "program": "dft", "known_error": "In our tests on 74 crystals, 83 quadrupole couplings of various elements lay typically 10% from the measured ones, and within 25% four times in five, though small ones can be far off."}, "notes": ["The gradients are for atoms at rest. Vzz is the tensor's principal value of largest size. A coupling is the size of eQVzz/h, for the isotope's tabulated quadrupole moment Q (Stone, IAEA, INDC(NDS)-0833, 2021). A site's number counts its element's sites in the structure's order.", "The remaining notes are on the crystal's structure and ground state.", "The gap in r²SCAN+rVV10 is typically 20 to 30% too narrow, by our tests."], "structure": {"cell": {"a": 11.285, "b": 9.164, "c": 8.833, "beta": 128.68}, "sites": [["Sr", "4a", 0, 0.1229, 0], ["As", "4a", 0.0157, 0.4831, 0.2324], ["As", "4a", 0.2811, 0.2436, 0.8323], ["S", "4a", 0.1671, 0.4025, 0.1726], ["S", "4a", 0.2795, 0.0064, 0.9167], ["S", "4a", 0.4317, 0.3527, 0.1172], ["S", "4a", 0.472, 0.2421, 0.7958]], "relaxed_in": "r²SCAN+rVV10", "starting_structure": "a calculated one from the Alexandria database"}, "values": {"sites": {"Sr": {"Vzz_1e21_V_per_m2": 6.87, "asymmetry": 0.45, "isotope": "87Sr", "quadrupole_coupling_size_MHz": 50.7, "highest_NQR_line_MHz": 8.3}, "As1": {"Vzz_1e21_V_per_m2": -19.9, "asymmetry": 0.41, "Vzz_axis": "at 35° to its shortest bond (to S)", "isotope": "75As", "quadrupole_coupling_size_MHz": 150, "highest_NQR_line_MHz": 77.0}, "As2": {"Vzz_1e21_V_per_m2": -17.0, "asymmetry": 0.37, "Vzz_axis": "at 42° to its shortest bond (to S)", "isotope": "75As", "quadrupole_coupling_size_MHz": 128, "highest_NQR_line_MHz": 65.2}, "S1": {"Vzz_1e21_V_per_m2": 16.8, "asymmetry": 0.02, "isotope": "33S", "quadrupole_coupling_size_MHz": 28.3, "highest_NQR_line_MHz": 14.1}, "S2": {"Vzz_1e21_V_per_m2": -13.8, "asymmetry": 0.68, "isotope": "33S", "quadrupole_coupling_size_MHz": 23.2, "highest_NQR_line_MHz": 12.5}, "S3": {"Vzz_1e21_V_per_m2": 16.0, "asymmetry": 0.1, "isotope": "33S", "quadrupole_coupling_size_MHz": 26.8, "highest_NQR_line_MHz": 13.4}, "S4": {"Vzz_1e21_V_per_m2": -16.7, "asymmetry": 0.71, "isotope": "33S", "quadrupole_coupling_size_MHz": 28.0, "highest_NQR_line_MHz": 15.1}}}, "ground_state": {"method": "r²SCAN+rVV10", "program": "dft", "energy_above_hull_meV_per_atom": 85, "magnetic_order": "none"}, "notes_on_the_results": {"notes": ["By Löwdin's projections, As1's p orbital along the axis of Vzz holds 1.07 electrons, and the two across it 0.81 each on average; As2's p orbital along the axis of Vzz holds 1.06 electrons, and the two across it 0.81 each on average. These counts move charge from anions to cations, so they compare only between sites with like neighbours, and to about 0.03 electron. In our tests such counts followed large changes of a gradient, but not always those of about 10%.", "The remaining notes are on the crystal's structure and ground state.", "Another structure of this formula, one from the Materials Project in space group P1, lies 19 meV per atom below the crystal."]}, "run_times": {"this_property": ["r²SCAN+rVV10 single point with electric field gradients (14 atoms, 5×5×5 k-mesh): 20 s on 16 vCPUs (Intel Xeon).", "r²SCAN+rVV10 single point (14 atoms, 5×5×5 k-mesh): 22 s on 16 vCPUs (AMD EPYC).", "Together these used 11 vCPU-minutes."]}}